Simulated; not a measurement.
{"formula": "Cd3ZnTe4", "space_group": "I-42m", "property": "relaxed structure and formation energy", "method": {"name": "r²SCAN+rVV10", "program": "dft", "known_error": "On compounds with a large volume per atom in our tests, it missed measured formation enthalpies by 0.06 eV per atom and volumes by 1.7% on average. Its competing phases and elements may have used one too. Put on one zero, their energies agreed within 0.13 meV per atom in nine of ten, but about one magnetic run in fifty ended in another state."}, "notes": ["A learned potential took the relaxation's first steps, and DFT finished it. No distortion of lower symmetry was looked for, except any that an order of spins or orbitals brings, so the crystal may be unstable against one.", "The values with spin–orbit coupling rest on a further run, with no atom moved. All the others leave it out.", "The hull is built from a list of measured and predicted phases of these elements, in the same method. Most of those were relaxed by a learned potential and then loosely by DFT, which in a few left the potential's cell as it was.", "A label such as Cd1 counts that element's sites, in the structure's order.", "The formation energy is relative to hcp Cd, hcp Zn and trigonal Te.", "The gap in r²SCAN+rVV10 is typically 20 to 30% too narrow, by our tests.", "With spin–orbit coupling a gap in r²SCAN+rVV10 is usually too narrow, so it needn't be nearer the real one than the gap without."], "values": {"formation_energy_eV_per_atom": -0.517, "energy_above_hull_meV_per_atom": 4, "cohesive_energy_eV_per_atom": 2.48, "band_gap_eV": 1.3, "gap_is_direct": true, "least_direct_gap_eV": 1.3, "density_g_per_cm3": 5.77, "volume_Å3_per_atom": 32.83, "magnetic_order": "none", "formation_energy_with_spin_orbit_eV_per_atom": -0.509, "band_gap_with_spin_orbit_eV": 1.03, "least_direct_gap_with_spin_orbit_eV": 1.03, "dimensions_of_bonding": 3, "is_polar": false, "nearest_neighbours_Å": {"Zn–Te": 2.64, "Cd–Te": 2.81}, "neighbours": {"Cd1": "4 Te at 2.83 Å [CdTe₄ tetrahedron, angles 107 to 114°]", "Cd2": "4 Te at 2.81 Å [CdTe₄ tetrahedron]", "Zn": "4 Te at 2.64 Å [ZnTe₄ tetrahedron]", "Te": "1 Zn at 2.64 Å and 3 Cd (2 at 2.81 and 1 at 2.83 Å)"}, "lowest_mixture_of_other_formulas": [{"formula": "CdTe", "space_group": "F-43m", "share_of_atoms": 0.75, "formation_energy_eV_per_atom": -0.517, "structure_is_from": "the Materials Project"}, {"formula": "ZnTe", "space_group": "F-43m", "share_of_atoms": 0.25, "formation_energy_eV_per_atom": -0.534, "structure_is_from": "the Materials Project"}], "energy_above_that_mixture_meV_per_atom": 4}, "structure": {"cell": {"a": 6.409, "c": 12.79}, "sites": [["Cd", "2a", 0, 0, 0], ["Cd", "4d", 0, 0.5, 0.25], ["Zn", "2b", 0, 0, 0.5], ["Te", "8i", 0.2377, 0.2377, 0.3803]], "relaxed_in": "r²SCAN+rVV10", "before_relaxation": {"source": "a calculated one from the Alexandria database", "space_group": "I-42m", "cell": {"a": 6.509, "c": 12.975}, "sites": [["Cd", "2a", 0, 0, 0], ["Cd", "4d", 0, 0.5, 0.25], ["Zn", "2b", 0, 0, 0.5], ["Te", "8i", 0.238, 0.238, 0.3801]]}}, "notes_on_the_results": {"notes": ["Through its 4 Te, each Cd shares corners with 8 Cd (Cd–Te–Cd 107°) and 4 Zn. Through its 4 Te, Zn shares corners with 12 Cd.", "Another structure of this formula, one built by analogy in space group P-43m, lies 4 meV per atom above the crystal, which counts as a tie, and has nearly the same volume.", "No moments survive from a start with parallel spins.", "The band gap is direct, at Γ."]}, "run_times": {"relaxation_and_ground_state": ["The learned potential PET-MAD, first guess at the structure, which DFT may not use (8 atoms): 11 s on 4 vCPUs (Intel Xeon).", "r²SCAN+rVV10 single point, 3 runs (8 atoms): from 6 s (3×3×3 k-mesh) to 17 s (147 k-points) on 4 vCPUs, summing to 38 s.", "r²SCAN+rVV10 relaxation (8 atoms, 32 k-points, 4 steps): 14 s on 4 vCPUs (AMD EPYC 9R45).", "r²SCAN+rVV10 single point with band energies, 2 runs (8 atoms, 32 k-points): 6 s (bands at 3 k-points) and 11 s (bands at 39 k-points) on 4 vCPUs.", "r²SCAN+rVV10+SOC single point with band energies (8 atoms, 3×3×3 k-mesh, bands at 7 k-points): 21 s on 4 vCPUs (AMD EPYC 9R14).", "r²SCAN+rVV10+SOC single point with band energies (8 atoms, 3×3×3 k-mesh, with a search for the band edges over many further k-points): 9 s on 16 vCPUs (AMD EPYC).", "Together these used 9.1 vCPU-minutes."]}}